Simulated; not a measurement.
{"formula": "CaYAlO4", "space_group": "I4mm", "property": "effective masses", "method": {"name": "r²SCAN without spin–orbit coupling or phonons, as the bare bands' conductivity masses, averaged over each edge's carriers at 300 K", "program": "The DFT code and BoltzTraP2 26.3.1", "known_error": "In our tests against HSE06 with spin–orbit coupling, r²SCAN's mean masses were 8% off for the electrons of 12 semiconductors and 13% off for the holes of nine, which were mostly too light."}, "notes": ["A carrier's mass is the harmonic mean over directions.", "The distance to the next band is the least at one k-point, among the states within 0.1 eV of the edge.", "Values are capped at 50 mₑ. A heavier mass is only rough, and the interpolation's noise can make it far too light.", "Coordinates of k are in the reciprocal axes of the conventional cell.", "The remaining notes are on the crystal's structure and ground state.", "The gap in r²SCAN is typically 20 to 30% too narrow, by our tests."], "structure": {"cell": {"a": 3.639, "c": 11.803}, "sites": [["Ca", "2a", 0, 0, 0], ["Y", "2a", 0, 0, 0.2847], ["Al", "2a", 0, 0, 0.6378], ["O", "2a", 0, 0, 0.4735], ["O", "2a", 0, 0, 0.8108], ["O", "4b", 0, 0.5, 0.1487]], "relaxed_in": "r²SCAN", "starting_structure": "a calculated one from the Materials Project"}, "values": {"electron_mass_mₑ": 0.61, "electron_masses_by_direction_mₑ": {"in the ab plane": 0.55, "along c": 0.75}, "electron_density_of_states_mass_mₑ": 0.6, "effective_density_of_conduction_states_at_300_K_per_cm3": 1.2e+19, "conduction_bottom_at": "zone-boundary point k = (0, 0, 1)", "distance_to_the_next_conduction_band_eV": 1.47, "hole_mass_mₑ": 1.2, "hole_masses_by_direction_mₑ": {"in the ab plane": 0.81, "along c": "over 50"}, "hole_density_of_states_mass_mₑ": 3.2, "effective_density_of_valence_states_at_300_K_per_cm3": 1.4e+20, "valence_top_at": "zone-boundary point k = (0.5, 0.5, 0.5)", "distance_to_the_next_valence_band_eV": 0.1}, "ground_state": {"method": "r²SCAN", "program": "dft", "energy_above_hull_meV_per_atom": 16, "magnetic_order": "none"}, "notes_on_the_results": {"notes": ["Holes, whose edge lies at the zone-boundary point k = (0.5, 0.5, 0.5): 0.81 mₑ in the ab plane and over 590 along c, with a harmonic mean of 1.21. Their density-of-states mass, with all bands and valleys, is 3.20 mₑ. At the edge's own wavevector, the next band lies 0.53 eV lower. Among the states within 0.1 eV of the edge, that vertical distance falls to about 0.10 eV."]}, "run_times": {"this_property": ["r²SCAN single point with band energies, 6 runs (7 atoms, 147 k-points): from 7 s (bands at 1 k-point) to 17 s (bands at 320 k-points) on 4 vCPUs (AMD EPYC), summing to 63 s.", "BoltzTraP2, band interpolation and Boltzmann transport (7 atoms, 4 bands, 488 irreducible k-points): 11 s on 4 vCPUs (AMD EPYC).", "Together these used 4.9 vCPU-minutes."]}}